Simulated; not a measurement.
{"formula": "CaAl9ZrO15(BO3)", "space_group": "P6_3/m", "property": "surface energy and band edges", "of": {"face": "(1 1 -2 0)", "termination": "O (out of Al2O3), with half a plane of Ca2Zr2B2 at 1.28 Å, O at 1.49 Å, 4 O at 1.63 Å, O at 1.76 Å, O at 2.35 Å, Al2O2 (out of Al2O3) at 2.55 Å and Al5O2 at 2.76 Å beneath it as cut"}, "method": {"name": "r²SCAN on a slab", "program": "dft"}, "notes": ["The cut isn't flat, but goes round some atoms.", "The cut breaks 14.1 Al–O (1.85 to 2.08 Å), 6.3 Zr–O (2.13 to 2.60 Å) and 4.7 Ca–O (2.40 Å) bonds per nm², for the two new faces together.", "The slab is bare and stoichiometric. A learned potential (PET-OMat) chose its cut and starting positions, from which r²SCAN relaxed it, with its middle held.", "The remaining notes are on the crystal's structure and ground state.", "The gap in r²SCAN is typically 20 to 30% too narrow, by our tests."], "caution": "Some of these results are doubtful; see the notes after them.", "structure": {"cell": {"a": 8.723, "c": 8.463}, "sites": [["Ca", "2b", 0, 0, 0], ["Al", "6h", 0.005, 0.3371, 0.25], ["Al", "12i", 0.0182, 0.3614, 0.5782], ["Zr", "2c", "1/3", "2/3", 0.25], ["B", "2d", "2/3", "1/3", 0.25], ["O", "6h", 0.1098, 0.781, 0.25], ["O", "6h", 0.5525, 0.3987, 0.25], ["O", "12i", 0.1071, 0.8071, 0.5821], ["O", "12i", 0.118, 0.5229, 0.0927]], "relaxed_in": "r²SCAN", "starting_structure": "a calculated one from the Materials Project", "slab": {"atoms": 300, "thickness_A": 21.8, "surface_cell": {"a": 8.46, "b": 15.11, "gamma": 90.0}}}, "values": {"surface_energy_J_per_m2": null, "ionisation_energy_eV": null, "electron_affinity_eV": null}, "ground_state": {"method": "r²SCAN", "program": "dft", "energy_above_hull_meV_per_atom": 0, "magnetic_order": "none"}, "notes_on_the_results": {"notes": ["More than 3.5 Å below the face, neighbouring atoms move 0.6 Å against each other as the slab relaxes, so it may no longer be a piece of this crystal. So its figures are unreliable, and none is given as a value.", "The remaining notes are on the crystal's structure and ground state.", "The crystal's relaxation began in space group P6_3 with 60 atoms in the primitive cell, and ended within 0.03 Å of the higher symmetry of space group P6_3/m."], "on_the_method": {"known_error": "None applies, since it gives no value."}}, "run_times": {"this_property": ["The learned potential PET-OMat, first guess at the structure, which DFT may not use (60 atoms): 16 s on 4 vCPUs (AMD EPYC).", "The learned potential PET-OMat, screening and relaxations of candidate slabs, 8 runs: from 12 s (at most 128 atoms) to 16 min (at most 200 atoms, 4 faces) on 16 vCPUs (AMD EPYC), summing to 50 min.", "r²SCAN relaxation in a fixed cell, 6 runs (4 k-points, cell with vacuum): from 33 s (120 atoms, 6 steps) to 5.9 min (300 atoms, 11 steps) on 16 vCPUs (AMD EPYC), summing to 17 min.", "r²SCAN single point, 20 runs: from 10 s (60 atoms, 36 k-points) to 8.9 min (180 atoms, 35 k-points, cell with vacuum) on 16 vCPUs (AMD EPYC), summing to 40 min.", "r²SCAN single point, 2 runs (60 atoms): 21 s (3×3×3 k-mesh) and 52 s (28 k-points) on 4 vCPUs (AMD EPYC).", "r²SCAN single point, 2 runs (300 atoms, 25 k-points, cell with vacuum): 11 to 12 min each on 32 vCPUs (AMD EPYC).", "r²SCAN single point with band energies, 4 runs: from 9 s (60 atoms, 3×3×3 k-mesh, bands at 1 k-point) to 11 min (300 atoms, 6 k-points, bands at 14 k-points, cell with vacuum) on 16 vCPUs (AMD EPYC), summing to 22 min.", "HSE06 single point with band energies (60 atoms, 3×3×3 k-mesh, bands at 1 k-point): 44 s on 32 vCPUs (AMD EPYC).", "HSE06 single point, 2 runs (cell with vacuum): 1.9 min (120 atoms, 4 k-points) and 2.8 min (180 atoms, 2 k-points) on 16 vCPUs (AMD EPYC).", "Together these used 48 vCPU-hours.", "These runs were for 7 cuts of its faces together."]}}